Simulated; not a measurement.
{"formula": "BaMgPdGa", "space_group": "R3m", "property": "orbital make-up of the electronic states", "method": {"name": "r²SCAN, with Löwdin's projections of the states", "program": "our DFT code", "known_error": "In our tests on 61 crystals, our DFT code and VASP agreed within 0.05 eV on a centre and 1 point on a share nine times in ten, but another choice of orbitals often changes a share by 10 to 60% of itself, and typically moves a centre by 0.1 eV, or by 0.3 for an early metal's d and 0.7 for a metal's p."}, "notes": ["Our DFT code projects the states on free atoms' orbitals, made orthogonal by Löwdin's method, and our own script averages over energy, so counts and shares are approximate.", "A shell's centre is the mean energy of the middle 80% of its filled states, over all its element's atoms, and its marks are the means around their 10% and 90% points. Its count includes its share of the bonds, so a formally empty shell has one too.", "Energies are from the Fermi level, and states are counted down to −12 eV, or −17 for Ba 5p, Ga 4s and Ga 4p. A shell may have gaps between its marks, so its centre is a mean and needn't be a level. Weight in a distant band can pull a mark far out, and the centre too.", "Densities of states are of both spins, and are converged to about 5%, except beside narrow peaks and in dips. Those at the Fermi level are averaged over about 0.1 eV, so beside a steep edge they take in its tail.", "The rest of the states lies in shells that aren't named, such as most elements' outer s, or in no orbital, as between the atoms. Most metals' empty p shells aren't projected on, so their neighbours' counts and shares take in part of that weight.", "The empty d shell of Ba is projected on for the shares, and not for the counts.", "The d shell of Ba is wide enough to take in part of the neighbours' states, so its weight at the Fermi level can be too high.", "These states are calculated without spin–orbit coupling, which would split Ba 5p."], "structure": {"cell": {"a": 4.5, "c": 18.281}, "sites": [["Ba", "3a", 0, 0, 0], ["Mg", "3a", 0, 0, 0.1855], ["Pd", "3a", 0, 0, 0.4792], ["Ga", "3a", 0, 0, 0.7979]], "relaxed_in": "r²SCAN", "starting_structure": "a calculated one from the Alexandria database"}, "values": {"filled_shells": {"Ba 5p": {"electrons_per_atom": 6.0, "centre_eV": -14.28, "lower_mark_eV": -14.5, "upper_mark_eV": -14.2}, "Pd 4d": {"electrons_per_atom": 9.5, "centre_eV": -3.07, "lower_mark_eV": -4.1, "upper_mark_eV": -2.2}, "Ga 4s": {"electrons_per_atom": 1.5, "centre_eV": -6.26, "lower_mark_eV": -7.7, "upper_mark_eV": -1.7}, "Ga 4p": {"electrons_per_atom": 3.0, "centre_eV": -2.12, "lower_mark_eV": -4.6, "upper_mark_eV": -0.2}}, "states_at_the_fermi_level_per_eV_per_atom": 0.71, "mean_states_per_eV_per_atom_in_ranges_from_the_fermi_level": {"−1.5 to 0 eV": 0.48, "−0.3 to 0 eV": 0.7, "0 to 0.3 eV": 0.75, "0 to 1.5 eV": 0.65}, "shares_at_the_fermi_level_percent": {"Ba 5d": 38, "Ga 4p": 33, "Pd 4d": 10, "Ga 4s": 2, "the rest": 16}, "states_at_the_fermi_level_per_eV_per_atom_of_its_element": {"Ba 5d": 1.09, "Pd 4d": 0.28, "Ga 4s": 0.065, "Ga 4p": 0.95}}, "ground_state": {"method": "r²SCAN", "program": "our DFT code", "energy_above_hull_meV_per_atom": 109, "magnetic_order": "none"}, "notes_on_the_results": {"notes": ["Within 1.5 eV of the Fermi level the density of states, per eV and atom and averaged over about 0.1 eV, is highest (0.98) at +0.40 eV. It stays above half of that from −0.42 to +1.28 eV. Within 1.5 eV of the Fermi level it is lowest (0.37) at −1.30 eV."]}, "run_times": {"this_property": ["Our DFT code, r²SCAN single point with density of states, 2 runs (4 atoms, 9×9×9 k-mesh, 17×17×17 k-mesh for the density of states): 18 to 21 s each on 16 vCPUs (AMD EPYC).", "Of these, the runs added for the analysis of the shells (methods run: r²SCAN) used 5.6 vCPU-minutes.", "Of these, the runs added for the analysis of the Fermi level (methods run: r²SCAN) used 4.8 vCPU-minutes.", "A calculation may also rest on runs that weren't added for it."]}}